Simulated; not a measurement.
{"formula": "Sc10C3Bi4", "space_group": "I4/mmm", "property": "plasma frequency and Fermi velocity", "method": {"name": "r²SCAN", "program": "The DFT code and BoltzTraP2 26.3.1", "known_error": "In our tests on 28 metals, its plasma frequencies missed the measured ones by 13% in the median and were mostly too high, most of all in the magnets Fe and FeSn, at 1.7 and 2.6 times the measured."}, "notes": ["BoltzTraP2 interpolated the bands from 456 irreducible k-points. The sums over the Fermi surface are at 300 K, without spin–orbit coupling. The plasma frequency is Drude's, unscreened. All electrons are taken to have one mean free path λ, which isn't calculated. Correlations that make electrons heavier are left out."], "values": {"plasma_frequency_eV": 2.94, "rms_fermi_velocity_1e5_m_per_s": 3.08, "resistivity_times_mean_free_path_1e-16_ohm_m2": 18.6, "lowest_plasma_frequency_eV": 1.74, "highest_plasma_frequency_eV": 3.39, "resistivity_times_mean_free_path_along_best_axis_1e-16_ohm_m2": 14.1, "resistivity_times_mean_free_path_along_worst_axis_1e-16_ohm_m2": 52.2}, "structure": {"cell": {"a": 4.538, "c": 33.305}, "sites": [["Sc", "4c", 0, 0.5, 0], ["Sc", "4e", 0, 0, 0.0685], ["Sc", "4e", 0, 0, 0.2042], ["Sc", "8g", 0, 0.5, 0.1366], ["C", "2a", 0, 0, 0], ["C", "4e", 0, 0, 0.1375], ["Bi", "4e", 0, 0, 0.2968], ["Bi", "4e", 0, 0, 0.4316]], "relaxed_in": "r²SCAN", "starting_structure": "a calculated one from the Alexandria database"}, "ground_state": {"method": "r²SCAN", "program": "dft", "energy_above_hull_meV_per_atom": 0, "magnetic_order": "none"}, "notes_on_the_results": {"notes": ["The plasma frequency is 3.39 eV in the ab plane and 1.74 along c, with a root mean square of 2.94. On their own k-mesh, these sums have 0.70 states per eV and atom at the Fermi level.", "The resistivity times λ is 14.1 × 10⁻¹⁶ Ω m² in the ab plane and 52.2 along c, with a harmonic mean of 18.6."]}, "run_times": {"this_property": ["r²SCAN single point with band energies, 7 runs (17 atoms, 144 k-points): from 12 s (bands at 30 k-points) to 63 s (bands at 456 k-points) on 16 vCPUs, summing to 4.7 min.", "BoltzTraP2, band interpolation and Boltzmann transport, 4 runs (17 atoms, 12 bands): from 2 s (30 irreducible k-points) to 4 s (456 irreducible k-points) on 4 vCPUs (Intel Xeon), summing to 11 s.", "Together these used 76 vCPU-minutes."]}}